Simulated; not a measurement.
{"formula": "TiTaN", "space_group": "P4/mmm", "property": "optical response and colour of a metal", "method": {"name": "r²SCAN", "program": "dft", "known_error": "In our tests on 21 metals, its reflectance near 633 nm missed the measured one by 4 percentage points in the median, but by 19 to 28 in copper, TiN and AuAl₂, and in an earlier test by 38 in VN."}, "notes": ["The spectrum is that of independent particles, without local fields or spin–orbit coupling. The free electrons' damping isn't calculated, but taken as 0.1 eV. The transitions between bands are smeared by 0.1 eV, and their lifetimes, which would smooth peaks and dips, are left out.", "A reflectance is a flat surface's at normal incidence, and the colour is that of its mirror reflection in daylight. They and ε are means over polarisations. The film is free-standing and has that mean ε, and the sunlight is AM1.5G. The sphere is far smaller than the wavelength, and a value for a range is a mean over photon energy. The dip is the lowest clear local minimum from 390 to 750 nm, and its place is only rough.", "The lowest plasmon is taken as the first energy at which ε₁ rises through zero with an ε₂ under 2, or under 5 if that zero is sharp. The strongest peak of energy loss can lie far higher. Over 8 eV ε₁ often grazes zero, so the plasmon can be many eV wide, and another zero could have counted. Its energy hasn't been tested against measurement."], "values": {"unscreened_plasma_energy_of_free_electrons_eV": 4.18, "least_unscreened_plasma_energy_over_polarisations_eV": 3.74, "polarisation_of_plasmon_and_onset": "across c", "lowest_plasmon_eV": 13.94, "interband_onset_eV": null, "reflectance_percent": {"450 nm": 54, "550 nm": 50, "633 nm": 49, "650 nm": 49}, "permittivity_at_633_nm": {"ε1": 5.7, "ε2": 19}, "dip_in_reflectance": {"wavelength_nm": 510, "reflectance_percent": 48}, "interband_ε2": {"0.5 eV": 50, "0.75 eV": 40, "1 eV": 33, "1.25 eV": 29, "1.5 eV": 22, "2 eV": 19, "3 eV": 19, "5 eV": 10}, "colour_CIELAB": {"L*": 76, "a*": 2, "b*": -4, "C*": 4}, "sunlight_absorbed_by_an_opaque_piece_percent": 44, "daylight_through_a_10_nm_film_percent": 22, "width_of_hyperbolic_range_eV": 0.0, "absorption_of_a_small_sphere_in_water_um2_per_um3": {"400 to 700 nm": 12, "700 to 1350 nm": 5.6}, "mean_interband_ε2_from_800_to_2500_nm": 34}, "structure": {"cell": {"a": 2.932, "c": 4.411}, "sites": [["Ti", "1a", 0, 0, 0], ["Ta", "1d", 0.5, 0.5, 0.5], ["N", "1c", 0.5, 0.5, 0]], "relaxed_in": "r²SCAN", "starting_structure": "a calculated one from the Alexandria database"}, "ground_state": {"method": "r²SCAN", "program": "dft", "energy_above_hull_meV_per_atom": 91, "magnetic_order": "none"}, "notes_on_the_results": {"notes": ["The free electrons' plasma energy is 4.18 eV (4.4 across c and 3.7 along c). The plasmon is given for light polarised across c, where the crystal conducts best. That polarisation's ε₁ first rises through zero at 1.64 eV, but with an ε₂ of 21 that is too damped to count as a plasmon. The lowest zero that is sharp, or has little loss, is the plasmon at 13.94 eV. By axis, the lowest plasmons are: none under 8 eV (a zero at 1.64 eV is too damped) across c and 7.25 eV (a zero at 0.70 eV is too damped) along c.", "For light polarised across c, the ε₂ of the transitions between bands is already over 1 at 0.3 eV, the lowest energy that is looked at, so no onset is given. A clear window, in which it stays under 1 just above the plasmon, is looked for only where the plasmon lies under 5 eV.", "The absorption of a small sphere of it in water has no strong, clear peak between 0.5 and 5 eV, but rises to 44 μm² per μm³ by 5 eV. The sphere's plasmon needs ε₁ near −3.5 and a small ε₂.", "From 4.06 eV to 5.52 eV, ε₁ is negative for one polarisation and positive for another, and that is the widest of several such stretches. But to count as hyperbolic it has to be larger in size than ε₂ in both, and no such range is 0.05 eV wide. Within that stretch it comes nearest at 5.13 eV, where ε is −5.0 + 9.5i across c and 4.8 + 9.2i along c."]}, "run_times": {"this_property": ["r²SCAN single point with independent-particle optics (3 atoms, 1,536 k-points, 384-point k-mesh for the optics, 39 bands, k·p interpolation between the k-points): 23 s on 4 vCPUs (AMD EPYC)."]}}